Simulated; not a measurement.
{"formula": "CaGeN2", "space_group": "Pna2_1", "property": "effective masses", "method": {"name": "r²SCAN without spin–orbit coupling or phonons, as the bare bands' conductivity masses, averaged over each edge's carriers at 300 K", "program": "The DFT code and BoltzTraP2 26.3.1", "known_error": "We have no test on bands as narrow as its holes', whose masses depend strongly on the functional, and whose real carriers often hop as small polarons, while in our tests the electrons' masses of 12 semiconductors were 8% off HSE06's."}, "notes": ["A carrier's mass is the harmonic mean over directions.", "The distance to the next band is the least at one k-point, among the states within 0.1 eV of the edge.", "The remaining notes are on the crystal's structure and ground state.", "The gap in r²SCAN is typically 20 to 30% too narrow, by our tests."], "caution": "The crystal's structure or ground state is in some doubt; see the notes after the results.", "structure": {"cell": {"a": 5.362, "b": 7.707, "c": 5.248}, "sites": [["Ca", "4a", 0.0535, 0.1231, 0], ["Ge", "4a", 0.058, 0.6257, 0.0308], ["N", "4a", 0.0179, 0.5861, 0.3811], ["N", "4a", 0.1036, 0.1653, 0.4595]], "relaxed_in": "r²SCAN", "starting_structure": "a guess, made by putting other elements into a known structure and scaling its cell"}, "values": {"electron_mass_mₑ": 0.33, "electron_masses_by_direction_mₑ": {"along a": 0.3, "along c": 0.33, "along b": 0.39}, "electron_density_of_states_mass_mₑ": 0.33, "effective_density_of_conduction_states_at_300_K_per_cm3": 4.8e+18, "conduction_bottom_at": "Γ", "distance_to_the_next_conduction_band_eV": 0.9, "hole_mass_mₑ": 3.5, "hole_masses_by_direction_mₑ": {"along c": 1.8, "along b": 5.0, "along a": 8.3}, "hole_density_of_states_mass_mₑ": 9.5, "effective_density_of_valence_states_at_300_K_per_cm3": 7.3e+20, "valence_top_at": "Γ", "distance_to_the_next_valence_band_eV": 0.0}, "ground_state": {"method": "r²SCAN", "program": "dft", "energy_above_hull_meV_per_atom": 16, "magnetic_order": "none"}, "notes_on_the_results": {"notes": ["The remaining notes are on the crystal's structure and ground state.", "The crystal lies 16 meV per atom above another structure of this formula, one from our own calculations in space group Pca2_1.", "Another structure of this formula, one from the Materials Project in space group I-42d, lies 9 meV per atom below the crystal."]}, "run_times": {"this_property": ["r²SCAN single point with band energies, 2 runs (16 atoms, 36 k-points): 10 s (bands at 1 k-point) and 25 s (bands at 54 k-points) on 4 vCPUs (AMD EPYC).", "r²SCAN single point with band energies, 5 runs (16 atoms, 36 k-points): from 13 s (bands at 76 k-points) to 25 s (bands at 320 k-points) on 16 vCPUs (AMD EPYC), summing to 1.7 min.", "BoltzTraP2, band interpolation and Boltzmann transport (16 atoms, 7 bands, 608 irreducible k-points): 20 s on 4 vCPUs (AMD EPYC).", "Together these used 31 vCPU-minutes."]}}